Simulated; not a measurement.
{"film": "amorphous MgAl₂O₄", "guest": "Mn", "method": "Plane-wave PAW DFT in our DFT code, at Γ, in fixed periodic cells with one added atom of the guest. Many starts were proposed by a learned potential, and r²SCAN found every structure here, with a cutoff of 330 eV, coarse grids and a held total spin. Energies are single points at those structures, with a free spin and the program's search for lower electronic states, in r²SCAN, r²SCAN+rVV10 and PBEsol at 570 eV, and in HSE06 and DD-PBE0 at 510 eV. (The cutoffs are smooth, and the program's warnings quote their upper ends, 10% higher.) Another method may prefer another site, spin or path than r²SCAN's. DD-PBE0 is PBE0 with 1/ε∞ of exact exchange, here 0.36. A full shell with a wide gap was tested for a magnetic state only in r²SCAN. There is no spin–orbit coupling, and no thermal or zero-point term. A cell's highest filled and lowest empty Kohn–Sham levels are given where they lie at the guest, shifted for its images, which can put them outside the gap.", "cells": "The film is modelled by 6 periodic cells, with no surface, which were chosen from 8 for a low energy and a wide gap. First the learned potential PET-MAD-S 1.6 quenched them from the melt at a median rate of about 60 K/ps, with springs to keep hot anions from pairing. r²SCAN, in an earlier build of our DFT code, then aged each by keeping whichever of over 100 local disturbances lowered it, and r²SCAN+rVV10 relaxed it to zero stress. This record uses 2 of them.", "check_against_measurements": "We found no measured energy of solution or charge level to check these against. Ten ions' bonds in silica, two silicate glasses and As₂Se₃ were a mean of 3.7% from those in X-ray absorption, and mostly too long, which missed our mark of 3%. The measured ions have compensating charges nearby, which these lack, and six are in a glass of another composition.", "known_errors": "Cells scatter by a median 0.14 eV, and in 10 trials another seed's first search moved the stablest energy by a mean of 0.15 eV (each about 6% of a typical one), and at worst by 0.65 eV. In cells four times as large, 9 energies at charge +1 moved by a mean of 0.02 eV (about 1%), 16 at +2 by 0.10 eV (2%), and 10 at higher charges by 0.25 eV (5%), and at worst by 0.53 eV. About a tenth of charged sites have a potential that is centred away from the guest, and can be further off. VASP's r²SCAN, at the same structures, differed from 21 energies of solution by a mean of 0.04 eV (1.5%). A search twice as hard found a site over 0.1 eV lower for 16 of 81 charges, and ended that much higher for 3. Real films have rarer and deeper sites, and other defects, than a few small cells do, and their density may differ.", "film_alone": {"atoms_in_a_cell": {"Al": 30, "Mg": 15, "O": 60}, "density_g_per_cm3": 3.11, "r²SCAN_permittivity_at_Γ_as_a_median_of_three_cells": {"static": 8.49, "optical": 2.79}, "gap_at_Γ_eV": {"r²SCAN": 4.29, "r²SCAN+rVV10": 4.22, "PBEsol": 3.54, "HSE06": 5.33, "DD-PBE0": 7.17}}, "definitions": "An energy of solution is that of moving one atom from its own crystal (Mn started in its antiferromagnetic tetragonal (γ) form, which in r²SCAN and r²SCAN+rVV10 slides to bcc, relaxed in each semilocal method on a dense mesh), or from the vacuum, to the lowest site found in a cell. Any electrons go to or from the middle of that method's gap. A real contact sets another Fermi level, and each eV higher adds the charge × 1 eV, so a negative energy needn't mean that the metal dissolves. A charge is the whole cell's, and needn't be the guest's oxidation state. Its images are corrected by Kumagai and Oba's scheme. Charges from 0 to +4 were tried. A learned potential relaxed over 100 starts in a cell, in its voids and its bonds, and at each charge r²SCAN relaxed the lowest few and some others. In cell 1 r²SCAN also started from low sites found there for Ir and Ti. In cell 2 r²SCAN also started from low sites found there for Ru, W and Co. The guest replaces no atom, so a slow reaction with the film could end lower. A charge has values only if r²SCAN leaves no loose electron, hole or spin in the film in at least half of the cells, though the film's own bonds may take up or give a pair of electrons. A level under 0 or over the gap lies in a band. Two of the film's atoms count as bonded up to 0.33 Å over their covalent radii's sum, unless both are Si, Ge, B or P and they share two or more N, O or C neighbours. A bond is listed as broken or made only if their distance also changes by over 0.5 Å, and a metal's contacts with metals, Si or Ge aren't listed.", "references'_moments_μB": {"the_free_atom": 5.0, "an_atom_of_its_crystal": {"r²SCAN": 3.7, "r²SCAN+rVV10": 3.7, "PBEsol": 0.9}}, "methods_agree_on": {"the_sign_from_its_crystal": true, "the_sign_from_the_free_atom": true}, "doubts": ["Some of these results are doubtful; see the notes after them."], "notes_on_the_results": {"doubts": ["At charge 0 in cell 1, in r²SCAN, r²SCAN+rVV10, PBEsol, HSE06 and DD-PBE0, an electron lies in the film, away from the guest.", "At charge 0 in cell 1, the program questions the state or energy in HSE06 and DD-PBE0 (gap_may_close).", "At charge 0, the cells' sites rank quite differently in PBEsol than in r²SCAN, so the mean there is probably too high, and its levels unsure."]}, "run_times": ["the guest's starting places, by geometry alone, 2 runs: 5 s each on 4 vCPUs (AMD EPYC 9755).", "relaxations with a learned potential, and not DFT, 20 runs (106 atoms): 5 to 20 s each on one shared H100.", "relaxations at each charge, in r²SCAN at the searches' cutoff, in our DFT code, 2 runs (106 atoms): 236 to 257 s each on one H100.", "relaxations at each charge, in r²SCAN at the searches' cutoff, in our DFT code, 10 runs (106 atoms): 347 to 642 s each on 4 vCPUs (AMD EPYC 9755).", "single points in r²SCAN, then r²SCAN+rVV10, then PBEsol, with the search for lower states, in our DFT code, 12 runs (105 to 106 atoms): 49 to 226 s each on 8 vCPUs (AMD EPYC, AMD EPYC 9755).", "single points in HSE06, then DD-PBE0, with the search for lower states, in our DFT code, 2 runs (105 atoms): 14 to 19 s each on one H200.", "relaxations of the film with the guest taken out, in r²SCAN at the searches' cutoff, in our DFT code, 3 runs (105 atoms): 236 to 503 s each on 4 vCPUs (AMD EPYC 9755).", "single points in r²SCAN, with the search for lower states, in our DFT code, 3 runs (105 atoms): 80 to 88 s each on 8 vCPUs (AMD EPYC 9755).", "single points in HSE06, then DD-PBE0, with the search for lower states, in our DFT code, 10 runs (106 atoms): 26 to 37 s each on one H100.", "the free atom in r²SCAN, in our DFT code (1 atoms): 28 s on 8 vCPUs (AMD EPYC).", "the free atom in r²SCAN+rVV10, in our DFT code (1 atoms): 37 s on 8 vCPUs (AMD EPYC).", "the free atom in PBEsol, in our DFT code (1 atoms): 21 s on 8 vCPUs (AMD EPYC).", "the free atom in HSE06, in our DFT code (1 atoms): 31 s on 8 vCPUs (AMD EPYC).", "the free atom in DD-PBE0, in our DFT code (1 atoms): 64 s on 8 vCPUs (AMD EPYC 9755).", "the guest's own crystal, relaxed in r²SCAN, in our DFT code (2 atoms): 22 s on 8 vCPUs (AMD EPYC).", "the guest's own crystal, relaxed in r²SCAN+rVV10, in our DFT code (2 atoms): 30 s on 8 vCPUs (AMD EPYC).", "the guest's own crystal, relaxed in PBEsol, in our DFT code (2 atoms): 14 s on 8 vCPUs (AMD EPYC)."]}